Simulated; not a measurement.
{"formula": "Cu6Au2Zn", "space_group": "C2/m", "property": "electric field gradients and quadrupole couplings", "method": {"name": "r²SCAN", "program": "dft", "known_error": "These runs use's own PAW data, which differ from the ground state's."}, "notes": ["The gradients are for atoms at rest. Vzz is the tensor's principal value of largest size. A coupling is the size of eQVzz/h, for the isotope's tabulated quadrupole moment Q (Stone, IAEA, INDC(NDS)-0833, 2021). A site's number counts its element's sites in the structure's order.", "Spin–orbit coupling is left out, which can move the gradients at and beside Au. In our tests it moved some heavy elements' by next to nothing, and Bi's in Bi₂Se₃ by over half."], "caution": "Some of these results are doubtful; see the notes after them.", "values": {"sites": {"Cu1": {"Vzz_1e21_V_per_m2": -1.58, "asymmetry": 0.66, "isotope": "63Cu", "quadrupole_coupling_size_MHz": 8.43, "highest_NQR_line_MHz": 4.51}, "Cu2": {"Vzz_1e21_V_per_m2": -2.0, "asymmetry": 0.88, "isotope": "63Cu", "quadrupole_coupling_size_MHz": 10.7, "highest_NQR_line_MHz": 5.98}, "Au": {"Vzz_1e21_V_per_m2": -17.4, "asymmetry": 0.33, "Vzz_axis": "towards a neighbouring Au", "isotope": "197Au", "quadrupole_coupling_size_MHz": 230, "highest_NQR_line_MHz": 117}, "Zn": {"Vzz_1e21_V_per_m2": -6.69, "asymmetry": 0.77, "isotope": "67Zn", "quadrupole_coupling_size_MHz": 19.7, "highest_NQR_line_MHz": 5.42}}}, "structure": {"cell": {"a": 7.599, "b": 4.971, "c": 6.621, "beta": 103.54}, "sites": [["Cu", "4i", 0.248, 0, 0.4963], ["Cu", "8j", 0.0366, 0.2552, 0.687], ["Au", "4i", 0.3186, 0, 0.9142], ["Zn", "2a", 0, 0, 0]], "relaxed_in": "r²SCAN", "starting_structure": "a calculated one from the Alexandria database"}, "ground_state": {"method": "r²SCAN", "program": "dft", "energy_above_hull_meV_per_atom": 73, "magnetic_order": "none"}, "notes_on_the_results": {"notes": ["By Löwdin's projections in the DFT code, Au's d orbitals hold 9.77 electrons, and dxy + dx²−y² − (dxz + dyz)/2 − dz² is +0.04, with z along the axis of Vzz. These counts move charge from anions to cations, so they compare only between sites with like neighbours, and to about 0.03 electron. A positive imbalance makes Vzz more positive, but uneven p orbitals, which aren't counted, often outweigh it.", "The gradient at Au is less sure than the known error says. Those of linear gold(I) were 11 to 38% too small, and those of square-planar gold(III) up to 1.9 mm/s off, most of all where the measured one is near zero.", "At Cu1, Cu2 and Zn, a coarser mesh of k-points may change the gradient by up to a quarter, or by 0.04 × 10²¹ V/m² where it is small.", "Where the asymmetry is near 1, Vzz's sign and axis say little."]}, "run_times": {"this_property": ["r²SCAN single point with electric field gradients (9 atoms, 3,388 k-points): 50 s on 16 vCPUs (Intel Xeon).", "r²SCAN single point with electric field gradients on a coarser k-mesh as a check (9 atoms, 1,568 k-points): 85 s on 4 vCPUs (Intel Xeon).", "r²SCAN single point (9 atoms, 726 k-points): 16 s on 16 vCPUs (Intel Xeon).", "Together these used 23 vCPU-minutes."]}}